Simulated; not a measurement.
{"formula": "La5Sb3", "space_group": "P6_3/mcm", "property": "surface energy and work function", "of": {"face": "(0 0 0 1)", "termination": "half a plane of La, with La3Sb3 at 1.66 Å beneath it as cut"}, "method": {"name": "r²SCAN+rVV10 on a slab", "program": "dft", "known_error": "In our r²SCAN tests on four faces of Fe and Ni, work functions were 0.25 to 1.0 eV too low, and Fe's mean surface energy matched measurement; other magnets' are untested."}, "notes": ["The slab was started in the crystal's magnetic order, and no other was tried at the face.", "The surface stress is rough: in our test on one face of a metal, it went from 0.8 to 1.9 N/m with the mesh and the thickness.", "The cut leaves half of one plane on each side, and a face that ends in a whole plane can have very different values.", "The cut breaks 17.8 La–La (3.32 to 4.11 Å) and 15.2 La–Sb (3.40 to 3.53 Å) bonds per nm², for the two new faces together.", "The slab is bare and stoichiometric. A learned potential (PET-OMat) chose its cut and starting positions, from which r²SCAN+rVV10 relaxed it. A reconstruction may have been missed, and no other thickness was tried.", "The values leave out spin–orbit coupling."], "caution": "The crystal's structure or ground state is in some doubt; see the notes after the results.", "values": {"surface_energy_J_per_m2": 0.93, "work_function_eV": 2.45, "tensile_surface_stress_averaged_over_directions_N_per_m": 0.9, "outer_atoms_move_out_from_slab_middle_A": {"La": -0.07}}, "structure": {"cell": {"a": 9.542, "c": 6.631}, "sites": [["La", "4d", "1/3", "2/3", 0], ["La", "6g", 0.2549, 0, 0.25], ["Sb", "6g", 0.6167, 0, 0.25]], "relaxed_in": "r²SCAN+rVV10", "starting_structure": "a calculated one from the Materials Project", "slab": {"atoms": 32, "thickness_A": 13.3, "surface_cell": {"a": 9.54, "b": 9.54, "gamma": 120.0}}}, "ground_state": {"method": "r²SCAN+rVV10", "program": "dft", "energy_above_hull_meV_per_atom": 12, "magnetic_order": "ferromagnetic", "kind_of_order_is_decided_in_this_method": false}, "notes_on_the_results": {"notes": ["Another cut of this face gives 0.91 J/m², as the mean of its two sides.", "The remaining notes are on the crystal's structure and ground state.", "Learned potentials relaxed some other structures of this formula and put them higher, and DFT didn't calculate them, so one may still be lower.", "The magnetic order is undecided, since the lowest states are too close to rank with confidence. DFT often gives a metal weak moments that the real one lacks, so this one's may not be real."]}, "run_times": {"this_property": ["The learned potential PET-OMat, first guess at the structure, which DFT may not use (16 atoms): 10 s on 4 vCPUs (AMD EPYC).", "The learned potential PET-OMat, screening and relaxations of candidate slabs, 3 runs (at most 96 atoms): from 53 s (1 face) to 2.0 min (11 faces) on 16 vCPUs, summing to 3.8 min.", "r²SCAN+rVV10 relaxation in a fixed cell, 5 runs (32 atoms, spin-polarised, cell with vacuum): from 1.8 min (16 k-points, 5 steps) to 5.8 min (24 k-points, 6 steps) on 16 vCPUs (AMD EPYC), summing to 17 min.", "r²SCAN+rVV10 single point, 7 runs (spin-polarised): from 61 s (16 atoms, 360 k-points) to 7.7 min (32 atoms, 36 k-points, cell with vacuum) on 16 vCPUs (AMD EPYC), summing to 27 min.", "r²SCAN+rVV10 single point (32 atoms, 54 k-points, spin-polarised, cell with vacuum): 11 s on one H100 GPU.", "Together these used 13 vCPU-hours and 11 s of an H100.", "These runs were for 5 cuts of its faces together."]}}